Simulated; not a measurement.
{"formula": "Zr6Ni16Ge7", "space_group": "Fm-3m", "property": "orbital make-up of the electronic states", "method": {"name": "r²SCAN, with Löwdin's projections of the states", "program": "our DFT code", "known_error": "In our tests on 61 crystals, our DFT code and VASP agreed within 0.05 eV on a centre and 1 point on a share nine times in ten, but another choice of orbitals often changes a share by 10 to 60% of itself, and typically moves a centre by 0.1 eV, or by 0.3 for an early metal's d and 0.7 for a metal's p."}, "notes": ["Our DFT code projects the states on free atoms' orbitals, made orthogonal by Löwdin's method, and our own script averages over energy, so counts and shares are approximate.", "A shell's centre is the mean energy of the middle 80% of its filled states, over all its element's atoms, and its marks are the means around their 10% and 90% points. Its count includes its share of the bonds, so a formally empty shell has one too.", "Energies are from the Fermi level, and states are counted down to −12 eV, or −17 for Zr 4d, Ge 4s and Ge 4p. A shell may have gaps between its marks, so its centre is a mean and needn't be a level. Weight in a distant band can pull a mark far out, and the centre too.", "Densities of states are of both spins, and are converged to about 5%, except beside narrow peaks and in dips. Those at the Fermi level are averaged over about 0.1 eV, so beside a steep edge they take in its tail.", "The rest of the states lies in shells that aren't named, such as most elements' outer s, or in no orbital, as between the atoms. Most metals' empty p shells aren't projected on, so their neighbours' counts and shares take in part of that weight."], "structure": {"cell": {"a": 11.568}, "sites": [["Zr", "24e", 0.2923, 0, 0], ["Ni", "32f", 0.1187, 0.1187, 0.1187], ["Ni", "32f", 0.3306, 0.3306, 0.3306], ["Ge", "4a", 0, 0, 0], ["Ge", "24d", 0, 0.25, 0.25]], "relaxed_in": "r²SCAN", "starting_structure": "a calculated one from the Materials Project"}, "values": {"filled_shells": {"Zr 4d": {"electrons_per_atom": 3.1, "centre_eV": -2.48, "lower_mark_eV": -6.1, "upper_mark_eV": -0.5}, "Ni 3d": {"electrons_per_atom": 8.9, "centre_eV": -2.17, "lower_mark_eV": -3.8, "upper_mark_eV": -0.9}, "Ge 4s": {"electrons_per_atom": 1.4, "centre_eV": -10.05, "lower_mark_eV": -11.2, "upper_mark_eV": -5.8}, "Ge 4p": {"electrons_per_atom": 3.3, "centre_eV": -4.33, "lower_mark_eV": -6.4, "upper_mark_eV": -1.2}}, "states_at_the_fermi_level_per_eV_per_atom": 0.58, "mean_states_per_eV_per_atom_in_ranges_from_the_fermi_level": {"−1.5 to 0 eV": 1.05, "−0.3 to 0 eV": 0.67, "0 to 0.3 eV": 0.6, "0 to 1.5 eV": 0.48}, "shares_at_the_fermi_level_percent": {"Ni 3d": 54, "Zr 4d": 23, "Ge 4p": 12, "Ge 4s": 1, "the rest": 9}, "states_at_the_fermi_level_per_eV_per_atom_of_its_element": {"Zr 4d": 0.65, "Ni 3d": 0.57, "Ge 4s": 0.029, "Ge 4p": 0.29}}, "ground_state": {"method": "r²SCAN", "program": "our DFT code", "energy_above_hull_meV_per_atom": 0, "magnetic_order": "none"}, "notes_on_the_results": {"notes": ["Within 1.5 eV of the Fermi level the density of states, per eV and atom and averaged over about 0.1 eV, is highest (1.95) at the lower end of that range. Within 1.5 eV of the Fermi level it is lowest (0.33) at +1.40 eV."]}, "run_times": {"this_property": ["Our DFT code, r²SCAN single point with density of states (29 atoms, 6×6×6 k-mesh, 10×10×10 k-mesh for the density of states): 67 s on 16 vCPUs (AMD EPYC)."]}}